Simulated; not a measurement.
{"formula": "Y2GeSe4", "space_group": "Fd-3m", "property": "lattice thermal conductivity", "of": {"temperature_K": 300}, "method": {"name": "the phonons' Boltzmann equation with three-phonon, four-phonon and isotope scattering, and wave-like tunnelling between branches, on forces from r²SCAN+rVV10", "program": "The DFT code, phono3py 4.13 and FourPhonon 1.3, with our own scripts for the force constants", "known_error": "In our test of r²SCAN near 300 K on 44 crystals that are bonded in three dimensions, it lay typically 13% above single crystals' measured values and 50% above polycrystals', and one in ten was off by a factor of 2."}, "notes": ["The crystal is taken as perfectly ordered, and any mixing of its elements on one kind of site, as in a solid solution, would usually lower the conductivity, and greatly if their masses differ widely.", "The conductivity is a mean over directions, for the perfect lattice as it is at 0 K, whether or not that survives to this temperature.", "The force constants were fitted to the forces in 44 randomly displaced supercells, with Born charges found by perturbation theory with r²SCAN.", "The strongest bonds set the cubic forces' share, which says little of a loosely held atom.", "The carriers' medians are weighted by the heat that each mode carries, and that of the free path needn't be the product of the other two. These medians follow whichever modes still carry the heat, so more scattering can raise them.", "Branches are counted from the lowest at each wavevector.", "The phonons' mesh has 729 wavevectors, and a listed mode's share of the heat is that of all its equivalent wavevectors together. The modes nearest Γ also stand for the longer waves that the mesh misses, so their shares, and those of the lowest frequencies, depend on the mesh.", "Tunnelling between branches is in the conductivity, and is left out of the shares of the heat and of the medians.", "Wavevectors q are in the reciprocal axes of the conventional cell.", "The remaining notes are on the crystal's structure and ground state.", "The gap in r²SCAN+rVV10 is typically 20 to 30% too narrow, by our tests."], "caution": "Some of these results are doubtful; see the notes after them.", "structure": {"origin_choice": 2, "cell": {"a": 11.721}, "sites": [["Y", "16c", 0, 0, 0], ["Ge", "8b", 0.375, 0.375, 0.375], ["Se", "32e", 0.2434, 0.2434, 0.2434]], "relaxed_in": "r²SCAN+rVV10", "starting_structure": "a calculated one from the Open Quantum Materials Database"}, "values": {"conductivity_W_per_m_K": 1.9, "isotopically_pure_conductivity_W_per_m_K": 1.9, "conductivity_in_100_nm_grains_W_per_m_K": 1.5, "frequency_below_which_heat_is_carried_in_100_nm_grains_cm-1": {"50%": 42, "90%": 128}, "percent_of_heat_by_the_lowest_three_branches_in_100_nm_grains": 53, "lattice_thermal_diffusivity_mm2_per_s": 1.4, "isochoric_heat_capacity_MJ_per_m3_K": 1.39, "heat_carriers": {"median_free_path_nm": 15, "median_speed_km_per_s": 1.6, "median_lifetime_ps": 7.3, "percent_of_heat_capacity_that_carries_half_the_heat": 2.2}, "frequency_below_which_heat_is_carried_cm-1": {"50%": 34, "90%": 112}, "percent_of_heat_by_frequency_cm-1": {"0 to 20": 14, "20 to 40": 43, "40 to 60": 11, "60 to 80": 13, "80 to 100": 7, "100 to 120": 3, "120 to 140": 2, "140 to 160": 1, "over 160": 5}, "percent_of_heat_by_branch": {"1": 15, "2": 22, "3": 25, "4": 1, "5": 4, "6": 7, "7 to 42": 26}, "modes_that_carry_the_most_heat": [{"branch": 3, "at": "q = (1/9, 1/9, 1/9)", "equivalent_wavevectors": 8, "frequency_cm-1": 20, "speed_km_per_s": 3.7, "lifetime_ps": 52, "percent_of_heat": 8.6}, {"branch": 3, "at": "q = (2/9, 0, 0)", "equivalent_wavevectors": 6, "frequency_cm-1": 24, "speed_km_per_s": 3.7, "lifetime_ps": 33, "percent_of_heat": 3.9}, {"branch": 3, "at": "q = (1/3, 1/9, 1/9)", "equivalent_wavevectors": 24, "frequency_cm-1": 37, "speed_km_per_s": 3.0, "lifetime_ps": 15, "percent_of_heat": 3.5}, {"branch": 3, "at": "q = (2/9, 2/9, 0)", "equivalent_wavevectors": 12, "frequency_cm-1": 32, "speed_km_per_s": 3.2, "lifetime_ps": 20, "percent_of_heat": 2.9}, {"branch": 2, "at": "q = (1/3, 1/9, 1/9)", "equivalent_wavevectors": 24, "frequency_cm-1": 16, "speed_km_per_s": 1.7, "lifetime_ps": 30, "percent_of_heat": 2.2}, {"branch": 1, "at": "q = (1/9, 1/9, 1/9)", "equivalent_wavevectors": 8, "frequency_cm-1": 8, "speed_km_per_s": 1.5, "lifetime_ps": 79, "percent_of_heat": 2.1}, {"branch": 2, "at": "q = (1/9, 1/9, 1/9)", "equivalent_wavevectors": 8, "frequency_cm-1": 8, "speed_km_per_s": 1.5, "lifetime_ps": 79, "percent_of_heat": 2.1}, {"branch": 1, "at": "q = (2/9, 2/9, 0)", "equivalent_wavevectors": 12, "frequency_cm-1": 13, "speed_km_per_s": 1.6, "lifetime_ps": 44, "percent_of_heat": 1.7}], "heat_capacity_weighted_anharmonic_linewidth_percent_of_frequency": 2.2, "cubic_forces_at_classical_thermal_displacements_percent_of_harmonic": 21, "four_phonon_percent_of_heat_carrying_phonons_scattering": 7, "tunnelling_percent_of_conductivity": 12}, "ground_state": {"method": "r²SCAN+rVV10", "program": "dft", "energy_above_hull_meV_per_atom": 92, "magnetic_order": "none"}, "notes_on_the_results": {"notes": ["The conductivity would be 7% higher without four-phonon scattering, and 1% lower in the relaxation-time approximation.", "Our own correction for the longest sound waves, which phono3py's mesh samples poorly, gives 8% of the conductivity.", "The grains' walls are taken to scatter every phonon. The conductivity in grains includes 0.23 W/(m K) of tunnelling, which was calculated again with the walls' scattering added to the modes' widths.", "Tunnelling isn't calculated again for the mean values without four-phonon scattering and with one isotope of each element, but is held at 0.23 W/(m K).", "By the fitted force constants, the lowest optical mode at Γ is 51 cm⁻¹, with 52% of its kinetic energy on Se and 48% on Y; and the lowest mode of the waves that double the cell, at X, is 12 cm⁻¹, moving the atoms mostly across the wavevector, with 65% of its kinetic energy on Se and 35% on Y. Under 40 cm⁻¹ the fit can be off by tens of cm⁻¹, and can hide a weak instability. A mode can be low because its atoms are heavy, so these shares needn't show which atom is held most loosely.", "In its harmonic spectrum, by frozen waves, a mode at Γ or on the zone's boundary is too soft, beside the calculation's noise, to be sure of its frequency or that it's real."]}, "run_times": {"this_property": ["Drawing of randomly displaced supercells: 1 s on 4 vCPUs (AMD EPYC).", "r²SCAN+rVV10 single point, 48 runs: from 5 s (42 atoms, 4 k-points) to 3.0 min (70 atoms, 12 k-points) on 16 vCPUs, summing to 20 min.", "r²SCAN DFPT permittivity and Born charges with their ground state (14 atoms, 4×4×4 k-mesh, further k-points of its own for the field's response): 31 s on 16 vCPUs (AMD EPYC).", "phono3py and FourPhonon, phonon Boltzmann transport with three-phonon scattering and randomly sampled four-phonon processes, after a fit of force constants to given forces (14 atoms, 729 three-phonon q-points): 85 s on 16 vCPUs (AMD EPYC).", "Together these used 5.9 vCPU-hours."]}}